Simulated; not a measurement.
{"formula": "Zn4O3S", "space_group": "I-42m", "property": "dielectric response", "method": {"name": "r²SCAN perturbation theory, at 0 K", "program": "dft", "known_error": "In our tests against measurements, in r²SCAN, electronic permittivities of main-group and closed-shell compounds were typically 4% too high (65 crystals), and static ones under 20 were 4% off (85, mostly measured at room temperature)."}, "notes": ["In our tests on crystals that have gaps under 1.5 eV and no Pb or Bi, the electronic permittivity was up to 40% off.", "The indices and the reflectance, at normal incidence, hold well below the gap and above the vibrations, and the polarisability is by Clausius and Mossotti's relation. A single permittivity is a mean over directions, and the single index and the reflectance follow from the mean electronic permittivity. The principal indices are listed lowest first, and the birefringence is their spread.", "Tensors have x along a and y in the plane of a and b, and a Born tensor is that of the atom at its site's listed position, with a row for each direction of the field. An element's sites are numbered in the structure's order.", "The listed frequencies are harmonic, at Γ and transverse, with each degenerate set given once. Stability away from Γ wasn't calculated.", "The static permittivity is for a cell that keeps its shape, so it leaves out any part from a piezoelectric strain.", "The remaining notes are on the crystal's structure and ground state.", "The gap of an oxide of Zn, Cd, In or tetravalent Sn in r²SCAN is often half the real one."], "caution": "Some of these results are doubtful; see the notes after them.", "values": {"static_permittivity": 9.75, "electronic_permittivity": 4.9, "ionic_permittivity": 4.85, "refractive_index": 2.21, "principal_refractive_indices": [2.203, 2.203, 2.236], "birefringence": 0.033, "reflectance_below_the_gap": 0.143, "electronic_polarisability_Å3_per_formula_unit": 14.5, "static_permittivity_tensor": [[9.69, 0, 0], [0, 9.69, 0], [0, 0, 9.87]], "electronic_permittivity_tensor": [[4.85, 0, 0], [0, 4.85, 0], [0, 0, 5.0]], "born_charges_e": [{"site": "Zn", "mean": 2.12, "tensor": [[2.12, -0.07, 0.01], [-0.07, 2.12, 0.01], [0, 0, 2.12]]}, {"site": "O1", "mean": -2.29, "tensor": [[-2.3, 0, 0], [0, -2.3, 0], [0, 0, -2.27]]}, {"site": "O2", "mean": -2.3, "tensor": [[-2.33, 0.15, 0], [-0.15, -2.33, 0], [0, 0, -2.26]]}, {"site": "S", "mean": -1.59, "tensor": [[-1.54, 0, 0], [0, -1.54, 0], [0, 0, -1.7]]}], "infrared_active_frequencies_cm-1": [113, 141, 150, 315, 327, 409, 419, 463, 475, 500], "permittivity_that_each_adds": [0.02, 0.01, 0.0, 1.08, 2.03, 1.06, 0.54, 0.09, 0.0, 0.01], "other_optical_frequencies_cm-1": [150, 217, 228, 255, 437], "highest_polar_longitudinal_frequency_cm-1": 526}, "structure": {"cell": {"a": 4.782, "c": 9.38}, "sites": [["Zn", "8i", 0.2231, 0.2231, 0.1367], ["O", "2a", 0, 0, 0], ["O", "4d", 0, 0.5, 0.25], ["S", "2b", 0, 0, 0.5]], "relaxed_in": "r²SCAN", "starting_structure": "a calculated one from the Open Quantum Materials Database"}, "ground_state": {"method": "r²SCAN", "program": "dft", "energy_above_hull_meV_per_atom": 68, "magnetic_order": "none"}, "notes_on_the_results": {"notes": ["The k-mesh may be coarse for the vibrations. It wasn't refined further, since a small error in their forces would change the static permittivity by under 4%.", "The least direct gap is only 1.33 eV in r²SCAN, whose gaps are usually too narrow, so the electronic permittivity and the figures that grow with it may be too large. In our tests r²SCAN's ε∞ was 7% above measurement in GaAs, but 29% in Cu₂O, whose band edge has d states.", "Of the 4.85 that the ions add to the mean permittivity, 2.03 comes from the vibration at 327 cm⁻¹ (kinetic energy 59% S, 25% Zn and 16% O), 1.08 from that at 315 cm⁻¹ (57% S, 27% Zn and 16% O) and 1.06 from that at 409 cm⁻¹ (71% O and 20% S). The polar vibrations' mean frequency, weighted by what each adds and taken over inverse squares, is 348 cm⁻¹. That leaves out those under 315 cm⁻¹, which together add only 0.04.", "The lowest optical vibration's kinetic energy is 88% Zn, and the highest one's 97% O."]}, "run_times": {"this_property": ["r²SCAN DFPT Γ-point phonons, permittivity and Born charges with their ground state (8 atoms, 200 k-points, further k-points of its own for the field's response): 33 s on 16 vCPUs (AMD EPYC)."]}}